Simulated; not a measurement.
{"formula": "LaPdZn2In", "space_group": "Imm2", "property": "relaxed structure and formation energy", "method": {"name": "r²SCAN", "program": "dft", "known_error": "On alloys and other crystals with few anions or none in our tests, it missed measured formation enthalpies by 0.05 eV per atom and volumes by 1.5% on average. Its competing phases and elements may have used any of our builds. Put on one zero, their energies agreed within 0.13 meV per atom in nine of ten, but about one magnetic run in fifty ended in another state."}, "notes": ["A learned potential took the relaxation's first steps, and DFT finished it. No distortion of lower symmetry was looked for, except any that an order of spins or orbitals brings, so the crystal may be unstable against one.", "The hull is built from a list of measured and predicted phases of these elements, in the same method. Most of those were relaxed by a learned potential and then loosely by DFT, which in a few left the potential's cell as it was.", "In our tests the cohesive energies of 22 transition metals missed by 0.4 eV per atom on average, and a compound carries its elements' errors in proportion.", "The states at the Fermi level are averaged over about 0.1 eV.", "A label such as Zn1 counts that element's sites, in the structure's order.", "Our list of phases has no other structure of this formula, so none was compared."], "values": {"formation_energy_eV_per_atom": -0.557, "energy_above_hull_meV_per_atom": 66, "cohesive_energy_eV_per_atom": 3.23, "band_gap_eV": 0.0, "states_at_fermi_level_per_eV_per_atom": 0.63, "unenhanced_sommerfeld_coefficient_mJ_per_K2_per_mol_of_atoms": 1.48, "density_g_per_cm3": 7.73, "volume_Å3_per_atom": 21.09, "magnetic_order": "none", "dimensions_of_bonding": 3, "is_polar": true, "nearest_neighbours_Å": {"Pd–Zn": 2.52, "Zn–In": 2.69, "Zn–Zn": 2.69, "La–Pd": 3.24}, "neighbours": {"La": "4 Pd at 3.24 Å, 8 Zn (4 at 3.28, 2 at 3.55 and 2 at 3.68 Å) and 4 In at 3.61 Å", "Pd": "3 Zn (1 at 2.52 and 2 at 2.71 Å), 2 In at 2.70 Å and 4 La at 3.24 Å", "Zn1": "1 Pd at 2.52 Å, 2 Zn at 2.69 Å, 2 In at 2.69 Å and 4 La at 3.28 Å", "Zn2": "2 Zn at 2.69 Å, 2 Pd at 2.71 Å, 4 In at 3.00 Å and 4 La (2 at 3.55 and 2 at 3.68 Å)", "In": "6 Zn (2 at 2.69 and 4 at 3.00 Å), 2 Pd at 2.70 Å and 4 La at 3.61 Å [distorted cuboctahedron]"}, "lowest_mixture_of_other_formulas": [{"formula": "LaPd2Zn4", "space_group": "P4_2/mnm", "share_of_atoms": 0.467, "formation_energy_eV_per_atom": -0.586, "structure_is_from": "Alexandria"}, {"formula": "LaZn2In2", "space_group": "I4/mmm", "share_of_atoms": 0.333, "formation_energy_eV_per_atom": -0.514, "structure_is_by_analogy": true}, {"formula": "LaPdIn", "space_group": "P-62m", "share_of_atoms": 0.2, "formation_energy_eV_per_atom": -0.886, "structure_is_from": "OQMD"}], "energy_above_that_mixture_meV_per_atom": 66}, "structure": {"cell": {"a": 4.293, "b": 4.2, "c": 11.694}, "sites": [["La", "2a", 0, 0, 0], ["Pd", "2a", 0, 0, 0.3966], ["Zn", "2a", 0, 0, 0.6122], ["Zn", "2b", 0, 0.5, 0.7553], ["In", "2b", 0, 0.5, 0.2514]], "relaxed_in": "r²SCAN", "before_relaxation": {"source": "a calculated one from the Alexandria database", "space_group": "Imm2", "cell": {"a": 4.187, "b": 4.196, "c": 12.246}, "sites": [["La", "2a", 0, 0, 0], ["Pd", "2a", 0, 0, 0.403], ["Zn", "2a", 0, 0, 0.6112], ["Zn", "2b", 0, 0.5, 0.7566], ["In", "2b", 0, 0.5, 0.2563]]}}, "notes_on_the_results": {"notes": ["The formation energy is relative to double hcp La, fcc Pd (ferromagnetic in r²SCAN, unlike the real metal; the moments lower that metal by about 10 meV per Pd atom), hcp Zn and tetragonal In.", "No lower state came from starting with parallel or opposed spins."]}, "run_times": {"relaxation_and_ground_state": ["The learned potential PET-MAD, first guess at the structure, which DFT may not use (5 atoms): 12 s on 4 vCPUs (AMD EPYC).", "r²SCAN single point, 7 runs: from 8 s (5 atoms, 288 k-points, spin-polarised, light settings) to 46 s (5 atoms, 864 k-points) on 4 vCPUs, summing to 2.6 min.", "r²SCAN single point, 3 runs (10 atoms, 144 k-points, spin-polarised, light settings): 15 to 16 s each on 16 vCPUs (Intel Xeon), summing to 46 s.", "r²SCAN relaxation (5 atoms, 392 k-points, 7 steps): 26 s on 4 vCPUs (AMD EPYC).", "r²SCAN relaxation (5 atoms, 864 k-points, 5 steps): 20 s on 16 vCPUs (Intel Xeon).", "r²SCAN single point with band energies (5 atoms, 400 k-points, bands at 327 k-points): 35 s on 4 vCPUs (Intel Xeon).", "Together these used 33 vCPU-minutes."]}}